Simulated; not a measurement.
{"material": "amorphous Si₃₅Ba₃₃Al₃₂ oxynitride with 24% N", "family": "silicate glasses and oxynitrides", "design": {"base": "Al", "second": "Si", "second_percent": 35, "third": "Ba", "third_percent": 33, "fourth": null, "fourth_percent": 0, "nitrogen": 24}, "nominal_atomic_percent": {"Al": 13.63, "Ba": 14.05, "N": 13.78, "O": 43.63, "Si": 14.9}, "method": "One cell of this glass, which learned potentials quenched from the melt and DFT then relaxed. One cell's values scatter about the glass's. Springs kept the hot anions from pairing. So fast a quench leaves more disorder than a real glass has, and the composition may really crystallise or unmix. VASP then calculated the cells in r²SCAN+rVV10 at one k-point, without spin. A cell counts as relaxed if no force is over 0.15 eV/Å. A learned potential proposes how the ions follow a strain or a field, and directions in which it slides are pinned. That can leave one cell's modulus a fifth too high. The moduli are Voigt's averages, an upper bound. Neighbours are counted within 1.32 times the cation's usual distance to its three nearest anions, and their means are over the cations. The mean bond length averages each kind of bond's median. The formation energy is from the elements' crystals and molecules, whose runs had their own cutoff and k-meshes, with no correction. The electrons' responses are plain r²SCAN's. The spectrum is of independent electrons on a finer mesh, with the empty bands raised by HSE06's shift. Tauc's line is fitted where α is 30,000 to 200,000 per cm, and no gap is given where it ends well below the cells' lowest transitions. The index is at 633 nm, from ε∞ in a finite field, with that spectrum's dispersion.", "check_against_measurements": {"summary": "Against measurements on dense films and bulk glasses of oxides and oxynitrides, this method's mean error, and its root-mean-square error in a change, were: density 1% low and 5% (45 cases); Young's modulus 18% low and 21% (29 cases); index 1% high and 3% (34 cases); dielectric constant κ 3% low and 37% (76 cases); Tauc gap 13% low and 23% (31 cases, and 1 with no value). Over amorphous materials of all sorts, they were 1% high and 2% for 50 bond lengths, and 1% high and 13% for 53 coordination numbers. No formation energy or thermal conductivity was compared.", "properties": {"density": {"bar": "met", "least_change_taken_as_resolved": "12%"}, "Young's modulus": {"bar": "missed, with an error in a change of 21% (23% among films), against a bar of 11% and 64% for predicting no change", "least_change_taken_as_resolved": "26%"}, "refractive index": {"bar": "missed, with an error in a change of 4.1% among films, against a bar of 3.5% and 19% for predicting no change", "least_change_taken_as_resolved": "7%"}, "dielectric constant κ": {"bar": "missed, with an error in a change of 37% (45% among films), against a bar of 15% and 90% for predicting no change", "least_change_taken_as_resolved": "45%"}, "Tauc gap": {"bar": "missed, with an error in a change of 23%, against a bar of 9% and 39% for predicting no change", "least_change_taken_as_resolved": "26%"}, "mean bond length": {"bar": "missed, with an error in a change of 2.7% among films, against a bar of 2% and 22% for predicting no change", "least_change_taken_as_resolved": "4%"}, "mean coordination number": {"bar": "missed, with an error in a change of 13% (15% among films), against a bar of 10% and 69% for predicting no change", "least_change_taken_as_resolved": "17%"}}}, "atoms_in_the_cell": {"Al": 14, "Ba": 14, "N": 14, "O": 44, "Si": 15}, "density_g_per_cm3": 3.9, "youngs_modulus_gpa": 82.862, "mean_coordination": 4.977, "mean_bond_length_angstrom": 2.219, "formation_energy_ev_per_atom": -2.7, "static_dielectric_constant": 9.508, "refractive_index": 1.763, "tauc_gap_ev": 4.533, "bulk_modulus_gpa": 66.326, "shear_modulus_gpa": 32.073, "electronic_dielectric_constant": 3.033, "hse06_gap_between_levels_at_gamma_ev": 4.035, "failures": [], "structure_from_the_learned_potential": {"cubic_cell_side_angstrom": 11.576, "positions_angstrom": {"Al": [[6.596, 8.248, 9.169], [1.032, 6.423, 3.94], [4.256, 7.893, 8.062], [10.784, 6.838, 7.54], [1.759, 6.357, 6.854], [11.448, 3.694, 6.931], [9.744, 4.889, 4.744], [4.294, 3.726, 11.454], [7.332, 7.774, 6.33], [1.756, 4.124, 1.789], [9.828, 7.376, 3.811], [4.483, 4.383, 2.708], [10.285, 3.559, 1.798], [5.503, 3.414, 5.341]], "Ba": [[2.611, 1.336, 7.435], [7.761, 2.738, 10.547], [2.447, 0.959, 2.176], [10.294, 0.39, 8.484], [9.927, 0.078, 1.714], [8.066, 7.594, 0.571], [6.552, 11.21, 7.358], [5.269, 4.812, 8.284], [0.498, 4.234, 10.194], [6.418, 9.88, 3.134], [6.893, 2.033, 2.713], [3.974, 8.138, 5.132], [0.586, 10.483, 5.151], [3.933, 10.0, 10.79]], "N": [[6.911, 9.74, 10.005], [2.788, 3.68, 3.282], [5.942, 8.237, 7.471], [8.557, 6.029, 3.927], [2.202, 5.793, 5.139], [1.035, 3.218, 5.506], [4.936, 2.832, 10.002], [8.892, 7.062, 7.156], [10.458, 3.629, 3.609], [0.738, 7.904, 7.278], [9.691, 3.941, 6.352], [6.425, 6.981, 2.516], [5.936, 4.444, 3.874], [10.716, 7.749, 2.08]], "O": [[3.583, 0.801, 11.372], [4.895, 7.574, 9.676], [6.201, 0.584, 11.08], [4.553, 0.296, 8.974], [9.755, 10.895, 6.268], [9.932, 9.028, 4.378], [0.36, 3.13, 1.263], [3.803, 3.708, 5.926], [8.522, 11.253, 3.902], [0.151, 1.161, 3.768], [3.895, 5.966, 2.166], [8.335, 2.071, 7.992], [10.183, 6.186, 9.165], [2.601, 4.033, 0.257], [6.823, 3.653, 6.491], [10.084, 5.197, 1.025], [1.119, 8.833, 9.899], [6.331, 6.793, 5.232], [7.712, 10.39, 0.952], [4.196, 8.586, 2.794], [0.238, 2.593, 8.25], [8.084, 4.619, 8.493], [1.55, 8.581, 0.908], [3.341, 6.485, 7.608], [5.075, 3.355, 1.398], [10.997, 6.305, 4.678], [0.213, 6.681, 11.381], [3.066, 9.157, 8.159], [9.023, 2.529, 1.225], [0.456, 10.345, 2.419], [0.965, 10.648, 7.904], [4.878, 7.766, 0.509], [4.786, 0.371, 3.051], [5.434, 1.645, 5.213], [0.885, 5.7, 2.224], [1.32, 8.143, 3.606], [4.899, 5.328, 10.927], [2.693, 6.913, 10.776], [8.754, 0.248, 10.585], [2.891, 0.549, 4.961], [0.407, 5.338, 7.444], [7.566, 6.832, 9.645], [5.009, 10.615, 5.366], [7.672, 9.35, 5.553]], "Si": [[7.43, 10.954, 11.006], [1.413, 9.136, 8.24], [4.298, 6.773, 10.962], [4.832, 7.282, 2.11], [8.298, 3.485, 7.212], [8.979, 10.196, 5.051], [8.652, 6.183, 8.598], [4.476, 0.393, 4.653], [4.774, 1.205, 10.318], [11.195, 6.319, 1.31], [0.027, 2.643, 4.271], [1.365, 7.783, 11.096], [6.839, 5.992, 3.861], [2.487, 4.098, 4.943], [0.597, 8.776, 2.271]]}}, "structure_relaxed_by_dft": {"cubic_cell_side_angstrom": 11.553, "positions_angstrom": {"Al": [[6.602, 8.225, 9.148], [1.034, 6.416, 3.936], [4.26, 7.88, 8.044], [10.776, 6.809, 7.54], [1.766, 6.337, 6.846], [11.43, 3.679, 6.926], [9.726, 4.898, 4.742], [4.275, 3.709, 11.417], [7.332, 7.767, 6.322], [1.748, 4.115, 1.783], [9.812, 7.38, 3.791], [4.47, 4.372, 2.692], [10.251, 3.556, 1.793], [5.487, 3.397, 5.328]], "Ba": [[2.618, 1.351, 7.428], [7.726, 2.734, 10.535], [2.43, 0.931, 2.162], [10.275, 0.374, 8.48], [9.902, 0.078, 1.737], [8.035, 7.608, 0.579], [6.547, 11.208, 7.343], [5.275, 4.808, 8.249], [0.483, 4.209, 10.187], [6.416, 9.827, 3.177], [6.878, 1.998, 2.705], [3.945, 8.117, 5.119], [0.614, 10.471, 5.141], [3.952, 9.974, 10.775]], "N": [[6.918, 9.715, 9.992], [2.781, 3.658, 3.271], [5.944, 8.222, 7.458], [8.537, 6.036, 3.913], [2.206, 5.774, 5.13], [1.023, 3.208, 5.489], [4.901, 2.823, 9.95], [8.885, 7.058, 7.158], [10.42, 3.632, 3.604], [0.743, 7.886, 7.261], [9.679, 3.924, 6.342], [6.394, 6.973, 2.518], [5.913, 4.443, 3.871], [10.707, 7.748, 2.069]], "O": [[3.559, 0.803, 11.342], [4.905, 7.561, 9.653], [6.177, 0.58, 11.041], [4.538, 0.275, 8.941], [9.777, 10.898, 6.238], [9.888, 9.052, 4.306], [0.349, 3.122, 1.268], [3.792, 3.686, 5.928], [8.465, 11.286, 3.917], [0.122, 1.153, 3.757], [3.872, 5.957, 2.156], [8.318, 2.06, 7.997], [10.172, 6.136, 9.157], [2.59, 4.032, 0.25], [6.818, 3.628, 6.463], [10.055, 5.193, 1.024], [1.098, 8.825, 9.876], [6.323, 6.796, 5.225], [7.657, 10.374, 0.979], [4.166, 8.592, 2.772], [0.245, 2.574, 8.242], [8.057, 4.607, 8.47], [1.573, 8.561, 0.903], [3.35, 6.465, 7.596], [5.072, 3.349, 1.38], [10.974, 6.311, 4.667], [0.217, 6.663, 11.351], [3.069, 9.137, 8.157], [8.993, 2.521, 1.218], [0.481, 10.341, 2.395], [0.98, 10.641, 7.881], [4.885, 7.745, 0.502], [4.784, 0.345, 3.043], [5.412, 1.628, 5.209], [0.881, 5.687, 2.223], [1.324, 8.137, 3.605], [4.89, 5.305, 10.891], [2.696, 6.906, 10.729], [8.745, 0.253, 10.604], [2.874, 0.53, 4.946], [0.42, 5.317, 7.434], [7.557, 6.806, 9.647], [4.994, 10.577, 5.367], [7.675, 9.352, 5.566]], "Si": [[7.412, 10.936, 11.0], [1.415, 9.121, 8.221], [4.301, 6.754, 10.93], [4.804, 7.277, 2.104], [8.29, 3.469, 7.198], [8.964, 10.214, 5.036], [8.64, 6.168, 8.59], [4.461, 0.376, 4.646], [4.748, 1.2, 10.281], [11.172, 6.312, 1.305], [11.552, 2.636, 4.267], [1.367, 7.769, 11.067], [6.819, 5.984, 3.854], [2.481, 4.08, 4.928], [0.612, 8.765, 2.261]]}}, "run_times": ["melt and quench on the learned potential PET-MAD-S 1.6 (with VASP's single points, to correct its pressure), 6 runs (99 to 103 atoms): 4,812 to 11,141 s each on 4 vCPUs (AMD EPYC, Intel Xeon).", "r²SCAN+rVV10 relaxation in VASP, 6 runs (99 to 103 atoms): 323 to 1,337 s each on 16 vCPUs (AMD EPYC, Intel Xeon).", "r²SCAN response to a field in VASP, 4 runs (101 to 103 atoms): 905 to 2,277 s each on 16 vCPUs (AMD EPYC, Intel Xeon).", "r²SCAN+rVV10 force constants in VASP, 4 runs (101 to 103 atoms): 517 to 973 s each on 16 vCPUs (AMD EPYC).", "r²SCAN+rVV10 elastic constants in VASP, 6 runs (99 to 103 atoms): 1,105 to 1,644 s each on 16 vCPUs (AMD EPYC, Intel Xeon).", "HSE06 levels in VASP, 4 runs (101 to 103 atoms): 195 to 459 s each on 16 vCPUs (AMD EPYC, Intel Xeon).", "r²SCAN optical spectrum in VASP, 4 runs (101 to 103 atoms): 548 to 1,045 s each on 16 vCPUs (AMD EPYC, Intel Xeon)."]}